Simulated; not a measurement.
{"formula": "NbRhPd2", "space_group": "I4/mmm", "property": "electric field gradients and quadrupole couplings", "method": {"name": "r²SCAN", "program": "our DFT code", "known_error": "In our tests on 74 crystals, 83 quadrupole couplings of various elements lay typically 10% from the measured ones, and within 25% four times in five, though small ones can be far off."}, "notes": ["The gradients are for atoms at rest. Vzz is the tensor's principal value of largest size. A coupling is the size of eQVzz/h, for the isotope's tabulated quadrupole moment Q (Stone, IAEA, INDC(NDS)-0833, 2021).", "The gradient at Pd is what is left of large parts that cancel. In our repeats of gradients over 0.3 × 10²¹ V/m² that passed our other checks, our DFT code's and VASP's sizes differed by over a quarter at 3 of 36 sites of Pd and 12 of 55 of Pt."], "caution": "Some of these results are doubtful; see the notes after them.", "values": {"sites": {"Nb": {"Vzz_1e21_V_per_m2": -2.92, "asymmetry": 0.0, "Vzz_axis": "along c", "isotope": "93Nb", "quadrupole_coupling_size_MHz": 22.6, "highest_NQR_line_MHz": 3.77}, "Rh": {"Vzz_1e21_V_per_m2": -14.2, "asymmetry": 0.0}, "Pd": {"Vzz_1e21_V_per_m2": 3.12, "asymmetry": 0.0, "isotope": "105Pd", "quadrupole_coupling_size_MHz": 49.8, "highest_NQR_line_MHz": 14.9}}}, "structure": {"cell": {"a": 3.85, "c": 8.106}, "sites": [["Nb", "2a", 0, 0, 0], ["Rh", "2b", 0, 0, 0.5], ["Pd", "4d", 0, 0.5, 0.25]], "relaxed_in": "r²SCAN", "starting_structure": "a calculated one from the Alexandria database"}, "ground_state": {"method": "r²SCAN", "program": "our DFT code", "energy_above_hull_meV_per_atom": 66, "magnetic_order": "none"}, "notes_on_the_results": {"notes": ["By Löwdin's projections, Nb's d orbitals hold 4.06 electrons, and dxy + dx²−y² − (dxz + dyz)/2 − dz² is −0.12, with z along the axis of Vzz. These counts move charge from anions to cations, so they compare only between sites with like neighbours, and to about 0.03 electron. A positive imbalance makes Vzz more positive, but uneven p orbitals, which aren't counted, often outweigh it.", "At Rh and Pd, a coarser mesh of k-points may change the gradient by up to a quarter, or by 0.04 × 10²¹ V/m² where it is small."]}, "run_times": {"this_property": ["Our DFT code, r²SCAN single point with electric field gradients (4 atoms, 18,000 k-points): 12 s on 16 vCPUs (Intel Xeon).", "Our DFT code, r²SCAN single point with electric field gradients (4 atoms, 6,615 k-points): 45 s on 4 vCPUs (Intel Xeon).", "Our DFT code, r²SCAN single point (4 atoms, 3,456 k-points): 32 s on 4 vCPUs (Intel Xeon).", "Together these used 8.3 vCPU-minutes."]}}